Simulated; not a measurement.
{"formula": "TaNiRuPd", "space_group": "Pmmm", "property": "magnetic moments under pressure", "method": {"name": "r²SCAN, from cells of slightly less and more volume with the shape and atoms relaxed, at 0 K", "program": "dft", "known_error": "In our tests of r²SCAN on three strongly magnetic metals, the net moment's fall with pressure was within 12% of the measured one in two of them, but three times too small in YFe₂, and in 29 crystals whose d ln m/d ln V was 1 or more, another meta-GGA found no magnetic order in half, and typically differed by a factor of two in the rest."}, "notes": ["The values leave out spin–orbit coupling."], "caution": "The crystal's structure or ground state is in some doubt; see the notes after the results.", "values": {"log_moment_slope_with_log_volume": 3.71, "hydrostatic_bulk_modulus_GPa": 250}, "structure": {"cell": {"a": 3.718, "b": 3.735, "c": 4.015}, "sites": [["Ta", "1a", 0, 0, 0], ["Ni", "1g", 0, 0.5, 0.5], ["Ru", "1f", 0.5, 0.5, 0], ["Pd", "1d", 0.5, 0, 0.5]], "relaxed_in": "r²SCAN", "starting_structure": "a calculated one from the Alexandria database"}, "ground_state": {"method": "r²SCAN", "program": "dft", "energy_above_hull_meV_per_atom": 47, "magnetic_order": "ferromagnetic"}, "notes_on_the_results": {"notes": ["With 2% less and more volume (steps of 0.02 in ln V), and the shape and atoms relaxed, in the same magnetic order, the pressure changes by +5.23 and −4.76 GPa, which is a bulk modulus of 250 GPa. Each 1% of volume changes a by 0.27%, b by 0.32% and c by 0.41%.", "The integral of the spin density's size, which is 0.24 μB per atom, changes by −7.27% when squeezed and by +7.55% when stretched, so d ln m/d ln V is 3.71. The net moment changes by −0.031 and +0.031 μB per formula unit.", "The remaining notes are on the crystal's structure and ground state.", "DFT often gives a metal weak moments that the real one lacks, so this one's may not be real."]}, "run_times": {"this_property": ["r²SCAN relaxation in a fixed cell, 6 runs (4 atoms, 3,718 k-points, spin-polarised, 1 step): 9 to 36 s each on 16 vCPUs, summing to 2.0 min."]}}